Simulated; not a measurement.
{"formula": "PtGeO4", "space_group": "C2/m", "property": "Bader charges", "method": {"name": "r²SCAN+rVV10, with Bader's analysis of the density", "program": "our DFT code", "known_error": "In our tests on over 100 crystals, our DFT code's and VASP's mean charges of an element differed by 0.01 e in the median, and by about 0.3 e at most, in perchlorates, where our DFT code's match a calculation with all the electrons."}, "notes": ["Sites are numbered by element in the order of the structure's list, and are given only where an element's atoms differ by 0.05 e or more.", "A Bader charge is not an oxidation state: in a salt it's usually smaller, and in an alloy it also counts how the atoms share the space.", "Our own script averages the atoms' charges, and gives any maximum of the density on a bond between two like atoms of a non-metal or metalloid to those atoms.", "The values leave out spin–orbit coupling.", "The remaining notes are on the crystal's structure and ground state.", "In our tests on compounds of Rh, Ir, Pd, Pt or Au with oxygen or a halogen, the gap in r²SCAN+rVV10 was typically 30 to 50% narrower than HSE06's, which may itself be too wide."], "structure": {"cell": {"a": 10.161, "b": 2.978, "c": 5.186, "beta": 121.25}, "sites": [["Pt", "2a", 0, 0, 0], ["Ge", "2d", 0, 0.5, 0.5], ["O", "4i", 0.1098, 0, 0.4546], ["O", "4i", 0.3899, 0, 0.0705]], "relaxed_in": "r²SCAN+rVV10", "starting_structure": "a calculated one from the Alexandria database"}, "values": {"mean_charges_e": {"Pt": 1.62, "Ge": 2.43, "O": -1.01}, "charges_of_unlike_sites_e": {"O1": -1.08, "O2": -0.94}, "mean_basin_volumes_Å3": {"Pt": 12.9, "Ge": 6.8, "O": 11.8}}, "ground_state": {"method": "r²SCAN+rVV10", "program": "our DFT code", "energy_above_hull_meV_per_atom": 119, "magnetic_order": "none"}, "run_times": {"this_property": ["Our DFT code, r²SCAN+rVV10 single point with Bader charges (6 atoms, 560 k-points): 10 s on 4 vCPUs (AMD EPYC)."]}}